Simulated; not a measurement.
{"material": "amorphous SiO₂/largely crystalline HfO₂ with an oxide layer of 75% Nb and 25% Ba", "family": "dipole layers between amorphous silica and largely crystalline hafnia", "design": {"dopant": "Nb", "codopant": "Ba", "share": 25}, "added_cations_1e14_per_cm2": {"Ba": 1.81, "Nb": 5.44}, "method": "Learned potentials made this structure. NEP89 quenched the two films, and PET-MAD relaxed them, and then, with every mass set to 25 u, melted the middle of the stack at 5000 K, held it at 3200 K for 4.5 ps, cooled it to 1400 K in 9 ps and then to 100 K, and relaxed it. r²SCAN at 500 eV (PAW, Γ point, dipole correction) then relaxed it for up to 12 steps, towards 0.12 eV/Å. Atoms tagged 0 stayed where the potentials put them, and those tagged 2 moved as one body. The undoped stacks' and crystalline oxides' values were calculated beforehand in the DFT code, with the same PAW files. A threshold shift is the vacuum step of a blank, which is the same stack with a layer of HfO₂, less this stack's.", "check_against_measurements": "This method missed its check: for six elements, differences between mean shifts were 0.32 V off, where 0.25 was allowed and predicting no change gives 0.44. That supports a large change's direction, and not its size. The other quantities are unchecked. No measured shift was compared for Ba. No measured shift was compared for Nb.", "limits": "There is no silicon channel, gate metal or fixed charge, and the layer was put at the interface by hand. The potentials have no explicit long-range electrostatics. PET-MAD's energies favour large dipoles more than r²SCAN's do, so it probably exaggerates differences between layers. The slab's free faces can set its gap. The melt's height is fixed by an assumed volume for each oxide, which the added thickness mostly repeats.", "note": "This is one small glass. Its step scatters from glass to glass by 0.6 to 1.2 V, depending on the layer, so only the mean of many is a prediction. A state's shares are as the DFT code divides it among the atoms, and another division would give other shares.", "zero_of_the_shifts": "The blank only adds HfO₂ to HfO₂, which should shift nothing, yet its vacuum step lies 0.26 ± 0.05 V from that of the stack with no layer, for an unknown cause. So the zero of these shifts is unsure by about that much, and those from the blank were mostly more negative than the measured ones.", "threshold_shift_of_all_cells_V": {"mean": -0.672, "standard_error": 0.066, "cells": 127, "mean_from_the_stack_with_no_layer": -0.406}, "r2SCAN": {"vacuum_step_hafnia_less_silica_eV": -0.731, "slab_gap_eV": 3.887, "highest_filled_state_shares": {"O": 0.96, "Si": 0.0, "Hf": 0.01, "Nb": 0.03, "Ba": 0.0}, "lowest_empty_state_shares": {"O": 0.32, "Si": 0.0, "Hf": 0.04, "Nb": 0.63, "Ba": 0.0}, "threshold_shift_V": -0.066, "largest_force_left_eV_per_angstrom": 0.078, "dopants": {"Ba": {"effective_coordination_number": 5.27, "oxygen_bond_angstrom": 2.769, "share_of_its_oxygens_on_Si": 0.09, "share_of_its_oxygens_on_Hf": 0.45}, "Nb": {"effective_coordination_number": 4.04, "oxygen_bond_angstrom": 1.883, "share_of_its_oxygens_on_Si": 0.0, "share_of_its_oxygens_on_Hf": 0.5}}, "Si_O_Si_bridges": 48, "oxygens_on_one_Si": 0, "O_O_bonds": 0}, "structure_from_the_learned_potentials": {"cell_angstrom": [10.5, 10.5, 30.0], "elements": "O Si O O Si O O O Si O O O Si Si O O Si O O Si Si Si O O O O O O O Si Si O O Si O Si Si O Si O O O O O O O Si O O Si O Si O Si O Si O O O Si O O O Si O O Si Si O O O O O O Hf O O Hf O Hf O Hf O O Hf O O O O O O Hf O O Hf Hf O O Hf O Hf O O O O O O Hf Hf Hf O Hf O Hf Hf O Hf O O O O Hf O O O Hf Hf O O Hf O O O Hf O O Hf O O O Hf O O O O O Nb Ba O O O O O Nb Nb O Nb O O Ba O O O O O O Nb Nb O", "tags": "1110100111100111100000000110110111001101000010001111101001101001000010112221222212112121221121211111221121111122211211221122122112221211122212211111111111111111111111111", "positions_angstrom": [[0.368, 8.387, 12.496], [9.683, 9.457, 12.134], [5.989, 6.2, 9.182], [5.727, 4.44, 7.427], [4.077, 8.222, 11.804], [9.86, 3.636, 6.027], [4.069, 10.345, 7.766], [7.526, 7.87, 10.564], [0.691, 1.549, 11.987], [6.859, 3.91, 9.819], [5.579, 8.087, 12.469], [3.89, 1.062, 5.423], [5.192, 7.603, 6.211], [6.153, 1.181, 10.992], [0.978, 4.647, 10.077], [3.244, 5.7, 9.179], [1.648, 5.936, 9.315], [2.062, 2.992, 5.776], [9.553, 6.292, 6.185], [6.739, 4.906, 8.584], [4.602, 10.347, 6.22], [10.162, 10.208, 6.653], [0.714, 2.523, 7.963], [4.682, 3.587, 5.339], [3.867, 2.398, 7.682], [8.256, 8.963, 12.83], [2.226, 1.265, 12.376], [0.279, 1.008, 5.856], [8.942, 2.362, 9.257], [8.488, 8.64, 9.487], [3.622, 2.554, 6.062], [1.317, 7.216, 10.284], [4.835, 1.508, 11.897], [6.942, 8.717, 11.834], [6.201, 0.14, 6.388], [4.479, 6.776, 9.055], [1.274, 7.197, 11.89], [0.55, 1.405, 10.388], [4.22, 1.172, 8.708], [3.15, 1.145, 9.906], [7.399, 4.626, 5.451], [4.439, 8.884, 5.513], [8.222, 4.952, 7.898], [5.248, 6.187, 5.416], [5.681, 1.31, 9.424], [1.017, 6.368, 7.892], [5.783, 4.693, 5.834], [9.318, 7.638, 8.521], [6.847, 6.689, 17.204], [0.167, 4.449, 11.491], [3.548, 9.708, 11.588], [3.443, 0.789, 11.462], [10.178, 0.433, 12.616], [8.778, 4.847, 6.351], [6.552, 10.158, 11.258], [7.301, 9.563, 6.891], [8.658, 9.953, 6.112], [0.481, 3.115, 12.358], [2.839, 7.28, 12.417], [10.303, 7.266, 7.276], [7.449, 2.063, 11.38], [10.142, 0.188, 8.207], [4.367, 7.405, 7.581], [8.144, 3.163, 10.42], [7.586, 9.566, 8.493], [0.325, 8.695, 6.623], [10.347, 1.604, 8.974], [0.586, 2.57, 6.348], [9.088, 4.278, 11.14], [6.732, 8.081, 6.488], [9.461, 9.471, 10.515], [4.292, 7.789, 10.259], [8.76, 9.385, 22.647], [5.261, 6.663, 22.846], [1.762, 8.137, 24.232], [6.982, 0.014, 20.953], [3.503, 1.741, 24.655], [0.007, 0.3, 23.125], [5.254, 4.133, 22.649], [0.008, 5.549, 23.132], [7.001, 5.247, 21.004], [5.263, 8.136, 24.236], [3.394, 2.746, 20.53], [5.321, 2.454, 18.966], [7.009, 0.299, 23.133], [1.946, 1.262, 15.04], [7.006, 1.738, 24.661], [7.094, 2.695, 20.694], [0.011, 9.432, 24.599], [1.759, 6.662, 22.844], [7.037, 8.0, 20.812], [8.761, 3.846, 20.608], [1.757, 1.413, 22.84], [5.128, 3.686, 16.046], [8.755, 2.885, 24.236], [1.692, 9.123, 20.586], [2.292, 4.016, 15.935], [3.601, 5.218, 20.96], [6.989, 1.244, 19.188], [8.731, 7.776, 18.904], [1.755, 2.884, 24.233], [7.014, 9.432, 24.609], [8.66, 5.174, 19.073], [7.174, 1.154, 17.13], [3.51, 6.992, 24.655], [1.777, 5.508, 19.156], [5.177, 0.823, 15.176], [5.293, 3.82, 20.518], [10.475, 1.277, 19.281], [3.673, 6.406, 19.233], [0.007, 1.738, 24.657], [3.508, 5.549, 23.131], [8.76, 6.663, 22.845], [3.662, 1.226, 19.177], [1.72, 3.94, 20.46], [8.758, 1.416, 22.843], [10.418, 6.509, 19.209], [10.49, 7.963, 20.775], [3.513, 9.435, 24.607], [0.012, 6.99, 24.66], [0.026, 2.733, 20.771], [8.747, 9.12, 20.552], [5.266, 9.383, 22.651], [5.259, 1.412, 22.847], [5.37, 5.157, 19.008], [8.762, 8.136, 24.233], [7.008, 5.548, 23.134], [10.45, 5.274, 20.939], [8.763, 0.016, 19.059], [3.508, 0.299, 23.13], [6.998, 4.181, 24.61], [1.765, 9.384, 22.646], [3.566, 10.496, 20.983], [5.255, 2.887, 24.235], [5.298, 10.448, 18.994], [10.482, 0.033, 20.985], [5.238, 9.13, 20.544], [8.749, 4.135, 22.652], [7.012, 6.989, 24.661], [1.755, 4.134, 22.65], [6.99, 6.586, 19.308], [0.0, 4.181, 24.606], [3.504, 4.184, 24.607], [8.897, 2.666, 18.763], [0.087, 8.551, 16.117], [1.261, 8.07, 18.635], [1.129, 9.443, 17.277], [2.369, 6.655, 15.212], [7.415, 2.33, 14.38], [2.874, 9.277, 16.638], [10.203, 5.696, 17.227], [1.417, 2.75, 18.629], [0.607, 5.768, 12.386], [6.391, 2.258, 15.758], [1.665, 2.512, 16.542], [3.225, 1.404, 17.22], [9.168, 4.129, 17.279], [0.247, 0.617, 17.271], [3.431, 9.327, 14.123], [8.008, 9.023, 16.553], [5.283, 7.714, 19.087], [1.785, 0.059, 19.153], [10.266, 3.026, 16.279], [3.825, 6.198, 17.215], [3.33, 7.968, 20.545], [7.536, 4.164, 16.488], [5.474, 5.542, 16.436], [3.448, 0.13, 15.305], [5.125, 6.278, 14.889]]}, "structure_after_r2SCAN": {"cell_angstrom": [10.5, 10.5, 30.0], "elements": "O Si O O Si O O O Si O O O Si Si O O Si O O Si Si Si O O O O O O O Si Si O O Si O Si Si O Si O O O O O O O Si O O Si O Si O Si O Si O O O Si O O O Si O O Si Si O O O O O O Hf O O Hf O Hf O Hf O O Hf O O O O O O Hf O O Hf Hf O O Hf O Hf O O O O O O Hf Hf Hf O Hf O Hf Hf O Hf O O O O Hf O O O Hf Hf O O Hf O O O Hf O O Hf O O O Hf O O O O O Nb Ba O O O O O Nb Nb O Nb O O Ba O O O O O O Nb Nb O", "tags": "1110100111100111100000000110110111001101000010001111101001101001000010112221222212112121221121211111221121111122211211221122122112221211122212211111111111111111111111111", "positions_angstrom": [[0.404, 8.416, 12.489], [9.705, 9.464, 12.114], [5.984, 6.196, 9.189], [5.727, 4.44, 7.427], [4.104, 8.19, 11.804], [9.86, 3.636, 6.027], [4.069, 10.345, 7.766], [7.533, 7.862, 10.542], [0.7, 1.559, 11.973], [6.861, 3.905, 9.813], [5.612, 8.023, 12.449], [3.89, 1.062, 5.423], [5.192, 7.603, 6.211], [6.15, 1.172, 10.986], [0.96, 4.666, 10.063], [3.245, 5.705, 9.189], [1.648, 5.958, 9.328], [2.062, 2.992, 5.776], [9.553, 6.292, 6.185], [6.739, 4.906, 8.584], [4.602, 10.347, 6.22], [10.162, 10.208, 6.653], [0.714, 2.523, 7.963], [4.682, 3.587, 5.339], [3.867, 2.398, 7.682], [8.279, 8.968, 12.784], [2.222, 1.27, 12.4], [0.279, 1.008, 5.856], [8.941, 2.354, 9.268], [8.497, 8.644, 9.482], [3.622, 2.554, 6.062], [1.353, 7.228, 10.314], [4.847, 1.512, 11.902], [6.96, 8.705, 11.819], [6.201, 0.14, 6.388], [4.479, 6.776, 9.055], [1.303, 7.197, 11.928], [0.581, 1.412, 10.372], [4.22, 1.172, 8.708], [3.187, 1.035, 9.939], [7.399, 4.626, 5.451], [4.439, 8.884, 5.513], [8.222, 4.952, 7.898], [5.248, 6.187, 5.416], [5.685, 1.332, 9.415], [1.017, 6.368, 7.892], [5.783, 4.693, 5.834], [9.318, 7.638, 8.521], [7.174, 6.348, 17.846], [0.16, 4.467, 11.483], [3.584, 9.694, 11.806], [3.457, 0.76, 11.523], [10.178, 0.448, 12.594], [8.778, 4.847, 6.351], [6.522, 10.135, 11.234], [7.301, 9.563, 6.891], [8.658, 9.953, 6.112], [0.494, 3.128, 12.332], [2.876, 7.263, 12.452], [10.303, 7.266, 7.276], [7.442, 2.058, 11.388], [10.142, 0.188, 8.207], [4.367, 7.405, 7.581], [8.14, 3.158, 10.427], [7.586, 9.566, 8.493], [0.325, 8.695, 6.623], [10.347, 1.604, 8.974], [0.586, 2.57, 6.348], [9.079, 4.278, 11.142], [6.732, 8.081, 6.488], [9.48, 9.474, 10.496], [4.279, 7.841, 10.232], [9.046, 9.015, 23.263], [5.547, 6.292, 23.463], [2.047, 7.766, 24.848], [7.259, -0.336, 21.566], [3.789, 1.371, 25.272], [0.293, -0.07, 23.742], [5.54, 3.763, 23.266], [0.294, 5.179, 23.749], [7.273, 4.892, 21.618], [5.549, 7.766, 24.853], [3.687, 2.396, 21.164], [5.587, 2.123, 19.569], [7.295, -0.072, 23.75], [2.321, 1.149, 15.533], [7.292, 1.368, 25.277], [7.383, 2.348, 21.285], [0.297, 9.062, 25.216], [2.045, 6.292, 23.46], [7.331, 7.655, 21.435], [9.058, 3.488, 21.226], [2.043, 1.042, 23.456], [5.416, 3.4, 16.567], [9.041, 2.515, 24.853], [1.991, 8.772, 21.2], [2.577, 3.81, 16.65], [3.901, 4.874, 21.559], [7.244, 0.896, 19.804], [9.031, 7.438, 19.536], [2.041, 2.514, 24.85], [7.3, 9.062, 25.226], [8.947, 4.829, 19.709], [7.44, 0.846, 17.743], [3.796, 6.622, 25.272], [2.071, 5.149, 19.769], [5.47, 0.536, 15.723], [5.574, 3.484, 21.124], [10.768, 0.925, 19.876], [3.958, 6.072, 19.817], [0.293, 1.367, 25.273], [3.794, 5.179, 23.747], [9.046, 6.293, 23.462], [3.92, 0.904, 19.777], [2.016, 3.585, 21.079], [9.044, 1.045, 23.46], [10.728, 6.167, 19.83], [10.791, 7.613, 21.391], [3.799, 9.064, 25.224], [0.298, 6.62, 25.277], [0.324, 2.372, 21.38], [9.038, 8.775, 21.17], [5.552, 9.013, 23.267], [5.545, 1.041, 23.463], [5.65, 4.818, 19.594], [9.048, 7.766, 24.85], [7.294, 5.178, 23.751], [10.741, 4.917, 21.552], [9.032, -0.319, 19.67], [3.794, -0.072, 23.746], [7.284, 3.81, 25.227], [2.051, 9.013, 23.263], [3.842, 10.15, 21.591], [5.541, 2.516, 24.852], [5.562, 10.113, 19.609], [10.775, -0.319, 21.581], [5.519, 8.787, 21.16], [9.035, 3.765, 23.269], [7.298, 6.618, 25.278], [2.041, 3.763, 23.266], [7.286, 6.242, 19.942], [0.286, 3.81, 25.223], [3.79, 3.813, 25.224], [9.218, 2.337, 19.369], [0.436, 8.198, 16.736], [1.596, 7.721, 19.244], [1.489, 9.099, 17.874], [2.963, 6.606, 15.586], [7.732, 2.004, 14.992], [3.197, 8.971, 17.109], [10.452, 5.364, 17.866], [1.771, 2.373, 19.264], [0.592, 5.78, 12.374], [6.693, 1.963, 16.359], [1.984, 2.259, 17.135], [3.512, 1.062, 17.78], [9.438, 3.802, 17.91], [0.548, 0.24, 17.869], [3.613, 9.16, 14.566], [8.372, 8.73, 17.233], [5.578, 7.372, 19.715], [2.085, -0.303, 19.744], [10.569, 2.7, 16.935], [4.153, 5.945, 17.777], [3.62, 7.614, 21.159], [7.794, 3.824, 17.12], [5.803, 5.233, 17.054], [3.723, -0.092, 15.818], [5.539, 6.025, 15.498]]}, "run_times": ["melt and quench of 2 cells with the learned potential PET-MAD, 64 runs (169 atoms): 2,236 to 5,344 s each on 4 vCPUs (AMD EPYC, Intel Xeon).", "r²SCAN relaxation, 127 runs (169 atoms): 127 to 1,087 s each on 16 vCPUs (AMD EPYC, Intel Xeon).", "HSE06 single point, 4 runs (169 atoms): 777 to 958 s each on 16 vCPUs (Intel Xeon)."]}